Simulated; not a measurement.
{"formula": "Hf3Rh2In3", "space_group": "P-62m", "property": "relaxed structure and formation energy", "method": {"name": "r²SCAN", "program": "dft", "known_error": "On alloys and other crystals with few anions or none in our tests, it missed measured formation enthalpies by 0.05 eV per atom and volumes by 1.5% on average. Its competing phases and elements may have used any of our builds. Put on one zero, their energies agreed within 0.13 meV per atom in nine of ten, but about one magnetic run in fifty ended in another state."}, "notes": ["A learned potential took the relaxation's first steps, and DFT finished it. No distortion of lower symmetry was looked for, except any that an order of spins or orbitals brings, so the crystal may be unstable against one.", "The values with spin–orbit coupling rest on a further run, with no atom moved. All the others leave it out.", "The hull is built from a list of measured and predicted phases of these elements, in the same method. Most of those were relaxed by a learned potential and then loosely by DFT, which in a few left the potential's cell as it was.", "In our tests the cohesive energies of 22 transition metals missed by 0.4 eV per atom on average, and a compound carries its elements' errors in proportion.", "The states at the Fermi level are averaged over about 0.1 eV.", "The formation energy is relative to hcp Hf, fcc Rh and tetragonal In.", "Our list of phases has no other structure of this formula, so none was compared."], "values": {"formation_energy_eV_per_atom": -0.642, "energy_above_hull_meV_per_atom": 0, "cohesive_energy_eV_per_atom": 5.29, "band_gap_eV": 0.0, "states_at_fermi_level_per_eV_per_atom": 0.38, "unenhanced_sommerfeld_coefficient_mJ_per_K2_per_mol_of_atoms": 0.89, "density_g_per_cm3": 11.5, "volume_Å3_per_atom": 19.59, "magnetic_order": "none", "formation_energy_with_spin_orbit_eV_per_atom": -0.646, "band_gap_with_spin_orbit_eV": 0.0, "states_at_fermi_level_with_spin_orbit_per_eV_per_atom": 0.38, "dimensions_of_bonding": 3, "is_polar": false, "nearest_neighbours_Å": {"Hf–Rh": 2.76, "Rh–In": 2.92}, "neighbours": {"Hf": "4 Rh at 2.76 Å, 6 In (2 at 3.04 and 4 at 3.18 Å) and 2 Hf at 3.29 Å", "Rh": "6 Hf at 2.76 Å, 3 In at 2.92 Å and 2 Rh at 3.29 Å", "In": "2 Rh at 2.92 Å, 4 In (2 at 2.99 and 2 at 3.29 Å) and 6 Hf (2 at 3.04 and 4 at 3.18 Å)"}, "lowest_mixture_of_other_formulas": [{"formula": "Hf5Rh2In4", "space_group": "Pbam", "share_of_atoms": 0.529, "formation_energy_eV_per_atom": -0.555, "structure_is_from": "the Materials Project"}, {"formula": "Hf2Rh3In2", "space_group": "R-3m", "share_of_atoms": 0.359, "formation_energy_eV_per_atom": -0.807, "structure_is_from": "Alexandria"}, {"formula": "Hf2In5", "space_group": "P4/mbm", "share_of_atoms": 0.112, "formation_energy_eV_per_atom": -0.251, "structure_is_from": "the Materials Project"}], "energy_above_that_mixture_meV_per_atom": -31}, "structure": {"cell": {"a": 7.42, "c": 3.287}, "sites": [["Hf", "3f", 0.4227, 0, 0], ["Rh", "2d", "1/3", "2/3", 0.5], ["In", "3g", 0.7675, 0, 0.5]], "relaxed_in": "r²SCAN", "before_relaxation": {"source": "a calculated one, made by putting other elements into a structure from the Materials Project or the Crystallography Open Database and relaxing it with the learned potential PET-OMat", "space_group": "P-62m", "cell": {"a": 7.466, "c": 3.301}, "sites": [["Hf", "3f", 0.4211, 0, 0], ["Rh", "2d", "1/3", "2/3", 0.5], ["In", "3g", 0.7668, 0, 0.5]]}}, "notes_on_the_results": {"notes": ["The relaxed crystal is itself among the listed phases, one built by analogy with a form of Ti₃Rh₂In₃.", "No lower state came from starting with parallel or opposed spins."]}, "run_times": {"relaxation_and_ground_state": ["The learned potential PET-MAD, first guess at the structure, which DFT may not use (8 atoms): 13 s on 4 vCPUs (AMD EPYC).", "r²SCAN single point, 11 runs: from 10 s (8 atoms, 275 k-points, light settings) to 86 s (8 atoms, 275 k-points, spin-polarised, light settings) on 4 vCPUs, summing to 5.6 min.", "r²SCAN single point (16 atoms, 198 k-points, spin-polarised, light settings): 21 s on 16 vCPUs (AMD EPYC).", "r²SCAN relaxation, 2 runs (8 atoms, 5 steps): 23 s (275 k-points) and 41 s (735 k-points) on 4 vCPUs (Intel Xeon).", "r²SCAN single point with band energies (8 atoms, 324 k-points, bands at 144 k-points): 33 s on 4 vCPUs (Intel Xeon 6975P-C).", "r²SCAN single point with density of states (8 atoms, 144 k-points, 1,152-point k-mesh for the density of states): 11 s on 4 vCPUs (AMD EPYC 9R45).", "r²SCAN+SOC single point with density of states (8 atoms, 144 k-points, 1,152-point k-mesh for the density of states): 2.1 min on 4 vCPUs (Intel Xeon Platinum 8488C).", "Together these used 45 vCPU-minutes."]}}